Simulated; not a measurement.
{"formula": "Ca2YAgTe4", "space_group": "P2/m", "property": "effective masses", "method": {"name": "r²SCAN+rVV10 without spin–orbit coupling or phonons, as the bare bands' conductivity masses, averaged over each edge's carriers at 300 K", "program": "The DFT code and BoltzTraP2 26.3.1", "known_error": "In our tests against HSE06 with spin–orbit coupling, r²SCAN's mean masses were 8% off for the electrons of 12 semiconductors and 13% off for the holes of nine, which were mostly too light."}, "notes": ["A carrier's mass is the harmonic mean over directions.", "The distance to the next band is the least at one k-point, among the states within 0.1 eV of the edge.", "Spin–orbit coupling on its heavy atoms can change the masses markedly.", "Coordinates of k are in the reciprocal axes of the conventional cell.", "The remaining notes are on the crystal's structure and ground state.", "r²SCAN+rVV10 puts Cu's and Ag's filled d levels too high, so such a compound's gap is typically 0.6 to 1.1 eV too narrow, and can close."], "values": {"electron_mass_mₑ": 0.4, "electron_masses_by_direction_mₑ": {"along b": 0.25, "along [101]": 0.29, "along [10−1]": 9.3}, "electron_density_of_states_mass_mₑ": 0.79, "effective_density_of_conduction_states_at_300_K_per_cm3": 1.8e+19, "conduction_bottom_at": "Γ", "distance_to_the_next_conduction_band_eV": 1.3, "hole_mass_mₑ": 0.55, "hole_masses_by_direction_mₑ": {"along b": 0.26, "at 6° from [101]": 0.79, "at 6° from [10−1]": 3.8}, "hole_density_of_states_mass_mₑ": 0.89, "effective_density_of_valence_states_at_300_K_per_cm3": 2.1e+19, "valence_top_at": "zone-boundary point k = (0, 0, 0.5)", "distance_to_the_next_valence_band_eV": 0.27}, "structure": {"cell": {"a": 7.625, "b": 4.421, "c": 7.646, "beta": 109.69}, "sites": [["Ag", "1a", 0, 0, 0], ["Ca", "1e", 0.5, 0.5, 0], ["Ca", "1g", 0.5, 0, 0.5], ["Y", "1f", 0, 0.5, 0.5], ["Te", "2m", 0.2437, 0, 0.7455], ["Te", "2n", 0.2371, 0.5, 0.2452]], "relaxed_in": "r²SCAN+rVV10", "starting_structure": "a calculated one from the Alexandria database"}, "ground_state": {"method": "r²SCAN+rVV10", "program": "dft", "energy_above_hull_meV_per_atom": 62, "magnetic_order": "none"}, "run_times": {"this_property": ["r²SCAN+rVV10 single point with band energies, 5 runs (8 atoms, 96 k-points): from 10 s (bands at 72 k-points) to 15 s (bands at 320 k-points) on 16 vCPUs (AMD EPYC), summing to 63 s.", "r²SCAN+rVV10 single point with band energies (8 atoms, 96 k-points, bands at 19 k-points): 14 s on 4 vCPUs (AMD EPYC).", "BoltzTraP2, band interpolation and Boltzmann transport (8 atoms, 4 bands, 598 irreducible k-points): 31 s on 4 vCPUs (AMD EPYC).", "Together these used 20 vCPU-minutes."]}}